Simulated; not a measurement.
{"formula": "Ta14NbRu", "space_group": "Cmmm", "property": "orbital make-up of the electronic states", "method": {"name": "r²SCAN, with Löwdin's projections of the states", "program": "our DFT code", "known_error": "In our tests on 61 crystals, our DFT code and VASP agreed within 0.05 eV on a centre and 1 point on a share nine times in ten, but another choice of orbitals often changes a share by 10 to 60% of itself, and typically moves a centre by 0.1 eV, or by 0.3 for an early metal's d and 0.7 for a metal's p."}, "notes": ["Our DFT code projects the states on free atoms' orbitals, made orthogonal by Löwdin's method, and our own script averages over energy, so counts and shares are approximate.", "A shell's centre is the mean energy of the middle 80% of its filled states, over all its element's atoms, and its marks are the means around their 10% and 90% points. Its count includes its share of the bonds, so a formally empty shell has one too.", "Energies are from the Fermi level, and states are counted down to −12 eV, or −17 for Ta 5d and Nb 4d. A shell may have gaps between its marks, so its centre is a mean and needn't be a level. Weight in a distant band can pull a mark far out, and the centre too.", "Densities of states are of both spins, and are converged to about 5%, except beside narrow peaks and in dips. Those at the Fermi level are averaged over about 0.1 eV, so beside a steep edge they take in its tail.", "The rest of the states lies in shells that aren't named, such as most elements' outer s, or in no orbital, as between the atoms. Most metals' empty p shells aren't projected on, so their neighbours' counts and shares take in part of that weight.", "These states are calculated without spin–orbit coupling, which would split Ta 5d."], "values": {"filled_shells": {"Ta 5d": {"electrons_per_atom": 4.0, "centre_eV": -1.82, "lower_mark_eV": -3.9, "upper_mark_eV": -0.3}, "Nb 4d": {"electrons_per_atom": 4.4, "centre_eV": -1.77, "lower_mark_eV": -4.0, "upper_mark_eV": -0.3}, "Ru 4d": {"electrons_per_atom": 7.2, "centre_eV": -2.75, "lower_mark_eV": -4.1, "upper_mark_eV": -1.2}}, "states_at_the_fermi_level_per_eV_per_atom": 1.04, "mean_states_per_eV_per_atom_in_ranges_from_the_fermi_level": {"−1.5 to 0 eV": 1.37, "−0.3 to 0 eV": 1.27, "0 to 0.3 eV": 0.9, "0 to 1.5 eV": 0.61}, "shares_at_the_fermi_level_percent": {"Ta 5d": 76, "Nb 4d": 6, "Ru 4d": 2, "the rest": 15}, "states_at_the_fermi_level_per_eV_per_atom_of_its_element": {"Ta 5d": 0.91, "Nb 4d": 1.04, "Ru 4d": 0.4}}, "structure": {"cell": {"a": 6.568, "b": 9.297, "c": 9.269}, "sites": [["Ta", "2a", 0, 0, 0], ["Ta", "2b", 0.5, 0, 0], ["Ta", "4e", 0.25, 0.25, 0], ["Ta", "4f", 0.25, 0.25, 0.5], ["Ta", "8n", 0, 0.2517, 0.2476], ["Ta", "8o", 0.247, 0, 0.2582], ["Nb", "2c", 0.5, 0, 0.5], ["Ru", "2d", 0, 0, 0.5]], "relaxed_in": "r²SCAN", "starting_structure": "a calculated one from the Alexandria database"}, "ground_state": {"method": "r²SCAN", "program": "our DFT code", "energy_above_hull_meV_per_atom": 18, "magnetic_order": "none"}, "notes_on_the_results": {"notes": ["Within 1.5 eV of the Fermi level the density of states, per eV and atom and averaged over about 0.1 eV, is highest (1.61) at the lower end of that range. Within 1.5 eV of the Fermi level it is lowest (0.32) at +0.85 eV."]}, "run_times": {"this_property": ["Our DFT code, r²SCAN single point with density of states (16 atoms, 196 k-points, 1,008-point k-mesh for the density of states): 43 s on 16 vCPUs (AMD EPYC)."]}}